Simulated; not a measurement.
{"material": "LaAg", "space_group": "Pm-3m (221)", "method": "Plane-wave PAW DFT in our DFT code, on a perfect, fully ordered crystal, which may really be disordered, or stable only at another pressure or temperature. The main method, r²SCAN, relaxed it at 0 K within its space group, and searched its primitive cell for a lower electronic or magnetic state. Its Fermi surface is in r²SCAN, PBEsol, LAK (the meta-GGA of Lebeda, Aschebrock and Kümmel), HSE06 and r²SCAN with spin–orbit coupling, all from that structure and any moments, with no further search. Spin–orbit coupling is left out unless it's named. The interpolated bands were cut into sheets at a row of energies, for a thermal mean at 295 K, and Chambers's formula was summed over the electrons' semiclassical orbits on them, without magnetic breakdown. Except in any section on phonons, the scattering isn't calculated. Every state is assumed to have either the same mean free path λ or the same relaxation time, whose size then cancels from the weak-field Hall coefficient.", "definitions": "The Hall tensor R is that of E = (R B) × J, and is negative for electrons. Its mean is a third of its trace. The Hall density is 1/|eR|, from that mean, and counts the carriers only for a single round pocket. ρλ is the resistivity times an equal path, and its mean is that of the mean conductivity. The Hall mobility is the size of the mean R over the mean resistivity, so in an anisotropic metal it mixes directions. It's left out where the anisotropy is extreme, or puts it above the mobility for every choice of axes. The ballistic conductance is per area of the named plane. x lies along a, y in the plane of a and b, and z at right angles to both.", "tests": "Our tests, as shares of a Hall tensor's largest component (or of 0.5e-10 m³/C, if that is more), for assumed scattering: in the main method, finer meshes and sheets moved about 4,000 metals' tensors at 0 K by a median 0.3%, about one in 100 by over 10%, and the worst by 56%. Our own sum over the triangles stands in for the orbits where the usual sheets failed, where ρλ differs over tenfold between directions, or where the tensors at 0 and 295 K lie very far apart. In PBEsol, VASP with BoltzTraP2 repeated 131 cells of up to 8 atoms within a median 2.5% for equal paths and 5% for equal times, though a tenth were over about 20% off, and the worst 73%. The finer settings moved the mean transverse magnetoresistance at 100 T nm by a median 0.3% of itself and up to 20%, where it's over 0.001%. HSE06's k-mesh is twice as coarse as the others', and neither it nor the phonons' meshes were tested.", "lab_check": "Our Hall coefficients missed their lab check, which was fixed beforehand for equal paths. In 15 nonmagnetic compounds at room temperature, two of them silicides and none an aluminide, the main method's differed from the measured ones by a median 59%, with one sign wrong, and 5 of 14 elements' signs were wrong too. For equal times the compounds' differed by 57%, with no sign wrong. With the phonons' own scattering they differed by 39%, with no sign wrong, in the 14 that gave a value. Most of the measurements are of films or were read off figures, and three doubtful ones were left out. Other studies of three of our worst misses, which we looked for only afterwards, differ from those used by up to tenfold and lie nearer to ours, so these figures may overstate our errors up to twofold.", "series": ["Crystals in Pm-3m with 1 Ag and 1 X in the primitive cell: Hall coefficients", "Crystals in Pm-3m with 1 La and 1 X in the primitive cell: Hall coefficients"], "doubts": ["Some of these results are doubtful; see the notes after them."], "with_the_phonons'_scattering": {"method": "The linearised Boltzmann equation was solved at 295 K, at each functional's own 0 K lattice and without spin–orbit coupling, with harmonic phonons and their couplings from density-functional perturbation theory. It leaves out thermal expansion, anharmonicity, defects and all other scattering. The mean free path is ρλ over the resistivity, averaged over three axes.", "doubts": ["Some of these results are doubtful; see the notes after them."], "by_method": {"RPBE": {"Hall_coefficient_1e-10_m3_C": 2.0, "resistivity_uohm_cm": 30.7, "mean_free_path_nm": 3.97, "Hall_mobility_cm2_V_s": 6.5, "cell_lengths_A": [3.883, 3.883, 3.883]}}, "no_result": {"r²SCAN": "Its harmonic phonons have imaginary modes, of up to 2i meV, beside which the scattering has no converged value.", "PBEsol": "Its harmonic phonons have imaginary modes, of up to 3i meV, beside which the scattering has no converged value."}, "the_resistivity's_lab_check": "This method missed its lab check. At room temperature the main method differed from the measured phonon-limited resistivities of 10 compounds by a factor of 1.6 on average (7 too low). Studies of one compound can differ by 70%. It differed from 16 less certain values, most of which include defects' resistance, by a factor of 1.9 on average (15 too low).", "notes_on_the_results": {"doubts": ["In RPBE the program warned that its phonons hadn't converged with their meshes."]}}, "Hall_coefficient_at_295_K_for_assumed_scattering_1e-10_m3_C": {"r²SCAN": {"equal_mean_free_paths": 1.41, "equal_relaxation_times": 1.31}, "PBEsol": {"equal_mean_free_paths": 0.459, "equal_relaxation_times": 1.35}, "LAK": {"equal_mean_free_paths": 0.941, "equal_relaxation_times": 1.2}, "HSE06": {"equal_mean_free_paths": 1.7, "equal_relaxation_times": 1.44}, "r²SCAN with spin–orbit coupling": {"equal_mean_free_paths": 1.41, "equal_relaxation_times": 1.28}}, "its_mean_for_equal_paths": {"sign": "All 5 methods with a value have it positive, though they share that assumption.", "range_across_methods_1e-10_m3_C": 1.24, "as_percent_of_their_mean_size": 100.0}, "from_that_mean": {"r²SCAN": {"sign": "as of holes", "Hall_density_1e22_per_cm3": 4.44, "Hall_density_per_atom": 1.23, "Hall_mobility_for_each_nm_of_path_cm2_V_s": 1.16}, "PBEsol": {"sign": "as of holes", "Hall_density_1e22_per_cm3": 13.6, "Hall_density_per_atom": 3.78, "Hall_mobility_for_each_nm_of_path_cm2_V_s": 0.418}, "LAK": {"sign": "as of holes", "Hall_density_1e22_per_cm3": 6.63, "Hall_density_per_atom": 1.84, "Hall_mobility_for_each_nm_of_path_cm2_V_s": 0.8}, "HSE06": {"sign": "as of holes", "Hall_density_1e22_per_cm3": 3.68, "Hall_density_per_atom": 1.02, "Hall_mobility_for_each_nm_of_path_cm2_V_s": 1.35}, "r²SCAN with spin–orbit coupling": {"sign": "as of holes", "Hall_density_1e22_per_cm3": 4.44, "Hall_density_per_atom": 1.23, "Hall_mobility_for_each_nm_of_path_cm2_V_s": 1.15}}, "by_band_in_r²SCAN_for_equal_paths": {"about": "The bands near the Fermi level, upwards in energy, but for those with next to no part. Two that a screw axis sticks together on a face of the zone count as one.", "bands": [{"percent_of_the_conductivity": 58.7, "part_of_the_mean_Hall_coefficient_1e-10_m3_C": 2.82}, {"percent_of_the_conductivity": 41.3, "part_of_the_mean_Hall_coefficient_1e-10_m3_C": -1.41}]}, "magnetoresistance": {"about": "The rise of the resistivity in a field, in % and to no finer than 0.001, for equal paths. It depends only on the field times the path. A mean is over fields and currents along x, y and z. These values have no lab check.", "transverse_mean": {"r²SCAN": {"100 T nm": 0.33, "1000 T nm": 17.0}, "PBEsol": {"100 T nm": 0.45, "1000 T nm": 23.0}, "LAK": {"100 T nm": 0.38, "1000 T nm": 19.0}, "HSE06": {"100 T nm": 0.29, "1000 T nm": 17.0}, "r²SCAN with spin–orbit coupling": {"100 T nm": 0.3, "1000 T nm": 17.0}}, "longitudinal_mean": {"r²SCAN": {"100 T nm": 0.097, "1000 T nm": 2.9}, "PBEsol": {"100 T nm": 0.13, "1000 T nm": 3.6}, "LAK": {"100 T nm": 0.086, "1000 T nm": 2.5}, "HSE06": {"100 T nm": 0.085, "1000 T nm": 2.6}, "r²SCAN with spin–orbit coupling": {"100 T nm": 0.073, "1000 T nm": 2.8}}}, "Fermi_surface": {"r²SCAN": {"rho_lambda_1e-16_ohm_m2": 12.2, "mean_speed_1e5_m_s": 6.36, "ballistic_conductance_1e15_S_m2": {"(001)": 0.576, "(110)": 0.62, "(111)": 0.647}}, "PBEsol": {"rho_lambda_1e-16_ohm_m2": 11.0, "mean_speed_1e5_m_s": 5.46, "ballistic_conductance_1e15_S_m2": {"(001)": 0.643, "(110)": 0.687, "(111)": 0.712}}, "LAK": {"rho_lambda_1e-16_ohm_m2": 11.8, "mean_speed_1e5_m_s": 6.12, "ballistic_conductance_1e15_S_m2": {"(001)": 0.596, "(110)": 0.64, "(111)": 0.669}}, "HSE06": {"rho_lambda_1e-16_ohm_m2": 12.6, "mean_speed_1e5_m_s": 7.47, "ballistic_conductance_1e15_S_m2": {"(001)": 0.553, "(110)": 0.599, "(111)": 0.629}}, "r²SCAN with spin–orbit coupling": {"rho_lambda_1e-16_ohm_m2": 12.2, "mean_speed_1e5_m_s": 6.34, "ballistic_conductance_1e15_S_m2": {"(001)": 0.572, "(110)": 0.615, "(111)": 0.644}}}, "at_0_K": {"Hall_coefficient_1e-10_m3_C": {"r²SCAN": {"equal_mean_free_paths": 1.66, "equal_relaxation_times": 1.34}}, "largest_change_of_a_component_with_finer_meshes_and_sheets_in_r²SCAN": {"equal_mean_free_paths": {"1e-10_m3_C": 0.001, "percent_of_the_largest_component": 0.1}, "equal_relaxation_times": {"1e-10_m3_C": 0.001, "percent_of_the_largest_component": 0.0}}}, "second_code": {"method": "VASP 6.6.1's PBEsol bands on the same structure, interpolated by BoltzTraP2 and summed at 295 K by our own code. That interpolation converges slowly where bands cross, so its values on a coarser mesh are given too.", "Hall_coefficient_1e-10_m3_C_from_2925_distinct_k_points": {"equal_mean_free_paths": 0.456, "equal_relaxation_times": 1.37}, "Hall_coefficient_1e-10_m3_C_from_1330_distinct_k_points": {"equal_mean_free_paths": 0.46, "equal_relaxation_times": 1.41}, "largest_difference_from_dft's_PBEsol_as_percent_of_its_largest_component": {"equal_mean_free_paths": 0.5, "equal_relaxation_times": 1.1}}, "copper_calculated_likewise": {"Hall_coefficient_at_295_K_1e-10_m3_C": {"with_the_phonons'_scattering": {"r²SCAN": -0.399, "PBEsol": -0.389, "RPBE": -0.477}, "equal_mean_free_paths": {"r²SCAN": -0.357, "PBEsol": -0.358, "LAK": -0.35, "HSE06": -0.375}, "equal_relaxation_times": {"r²SCAN": -0.452, "PBEsol": -0.453, "LAK": -0.444, "HSE06": -0.472}}, "transverse_magnetoresistance_at_100_T_nm_percent": {"r²SCAN": 0.027, "PBEsol": 0.027, "LAK": 0.027, "HSE06": 0.028}}, "structure_in_r²SCAN": {"conventional_cell": {"lengths_A": [3.8165, 3.8165, 3.8165], "angles_deg": [90.0, 90.0, 90.0]}, "primitive_vectors_A": [[3.8165, 0.0, 0.0], [0.0, 3.8165, 0.0], [0.0, 0.0, 3.8165]], "fractional_sites": [["La", 0.0, 0.0, 0.0], ["Ag", 0.5, 0.5, 0.5]]}, "notes_on_the_results": {"doubts": ["In HSE06 the program warned of a possible lower state, with a gap or unpaired spins, though true metals can get that warning too. None was searched for.", "Its lattice has imaginary harmonic phonons at 295 K in r²SCAN and PBEsol, of up to 3i meV. Whether the real crystal keeps this structure wasn't calculated. In r²SCAN the program warned that its phonons hadn't converged with their meshes."]}, "run_times": ["r²SCAN relaxation of the crystal, with a search for lower electronic states, in our DFT code (2 atoms): 13 s on 32 vCPUs (AMD EPYC).", "r²SCAN Fermi sheets at 295 K, with their orbits in a magnetic field, in our DFT code (2 atoms): 107 s on 16 vCPUs (Intel Xeon).", "r²SCAN Fermi sheets at 0 K, with their orbits in a magnetic field, in our DFT code, 2 runs (2 atoms): 5 to 23 s each on 16 vCPUs (AMD EPYC 9755, AMD EPYC 9R45).", "PBEsol Fermi sheets at 295 K, with their orbits in a magnetic field, in our DFT code (2 atoms): 120 s on 16 vCPUs (AMD EPYC 9755).", "LAK Fermi sheets at 295 K, with their orbits in a magnetic field, in our DFT code (2 atoms): 57 s on 16 vCPUs (Intel Xeon).", "HSE06 Fermi sheets at 295 K, with their orbits in a magnetic field, in our DFT code (2 atoms): 28 s on 16 vCPUs (AMD EPYC).", "r²SCAN with spin–orbit coupling Fermi sheets at 295 K, with their orbits in a magnetic field, in our DFT code (2 atoms): 47 s on 16 vCPUs (AMD EPYC).", "r²SCAN phonons and their Hall coefficient, in our DFT code (2 atoms): 229 s on 32 vCPUs (AMD EPYC).", "PBEsol relaxation of the crystal, with a search for lower electronic states, in our DFT code (2 atoms): 17 s on 32 vCPUs (AMD EPYC).", "PBEsol phonons and their Hall coefficient, in our DFT code (2 atoms): 306 s on 32 vCPUs (Intel Xeon).", "RPBE relaxation of the crystal, with a search for lower electronic states, in our DFT code (2 atoms): 19 s on 32 vCPUs (AMD EPYC).", "RPBE phonons and their Hall coefficient, in our DFT code (2 atoms): 180 s on 32 vCPUs (AMD EPYC 9755)."]}